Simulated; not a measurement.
{"fragment": "CHCCHCC", "formula": "C5H2", "face": "Ru(0001)", "about": "Part of a network of reactions for the thermal atomic layer deposition of Ru on itself. The slab was cut from the crystal at rev-vdW-DF2's lattice (a = 2.711, c = 4.276 Å), and is 6.4 Å thick, with its lowest 50% of atoms held. In rev-vdW-DF2's tests of this slab with Cl, CO and an adatom, a finer k-mesh than the energies' moved an energy of adsorption by up to 0.01 eV (0.5%), a wider cell (where the site was the same) by 0.01 eV (0.6%), and more held layers by 0.07 eV (3.3%), where the percentages are of those energies' mean size.", "method": "Plane-wave PAW DFT. rev-vdW-DF2 made the structures and vibrations, from starts that learned potentials proposed, and r²SCAN+rVV10, optB88-vdW and RPBE are single points on those structures. optB88-vdW is close kin to rev-vdW-DF2, so their agreement shows little, and RPBE has no dispersion, so it binds large fragments too weakly. A star marks what is adsorbed. Each fragment is alone in its cell on a clean face, where a film that grows is crowded and rough. Energies are electronic, with no zero-point energy unless they say so. The slab is Ru64, with its lowest 32 atoms held, in a cell of 1.02 nm² by 22.5 Å, with a dipole correction. Its k-mesh is 2×2 shifted for structures and 3×3 shifted for energies, which are extrapolated from a Gaussian smearing of 0.2 eV. Each energy had a search for lower electronic states. rev-vdW-DF2's also tested for a magnet, and the other methods have spin only where it found one. Free molecules and solids were relaxed in rev-vdW-DF2 too, in cells and meshes of their own, and each method has one cutoff for them and the slab. Atoms count as bonded within 1.22 times the sum of their covalent radii plus 0.1 Å, and hollows of different stacking aren't told apart. Wavenumbers are with the slab held still, so by the reduced mass the stretch of a bond to one of its atoms is too low, by up to about half where that atom is much the lighter.", "search": "The learned potential PET-MAD relaxed 112 starts, which were made by docking it at random sites. It then tried 96 changes to the lowest. Another learned potential relaxed 144 more starts. DFT relaxed 4 of the proposed structures.", "known_errors": ["Against 9 binding energies of H, O and small molecules on Ru, Rh and Ir, derived from measurements, the mean absolute error was 0.33 eV (29% of the mean size) in rev-vdW-DF2, 0.49 (43%) in r²SCAN+rVV10, 0.33 (29%) in optB88-vdW and 0.29 (25%) in RPBE. In rev-vdW-DF2, all of them were too strong. RPBE's error is mostly that of NH₃ and two alkanes, which it binds too weakly or not at all. In rev-vdW-DF2, 7 differences between them of over 0.2 eV (0.61 on average) were 25% off, and 100% had the right sign. So rev-vdW-DF2 missed our pass mark (0.2 eV and 25%, with differences under 50% off and 85% right in sign). Trends between faces are barely tested. No measured case had a halogen, a precursor or a large ligand, or was on Mo or a compound.", "A random 75 early fragments were searched again, about three times as hard and from another seed. In rev-vdW-DF2 that found a state over 0.1 eV lower (3% of a mean formation energy) in 6 of them, by at most 0.8 eV. The larger ones among them had had about 50 to 65 starts on PET-MAD, where later ones have 112."], "first_starts_that_became_something_else_on_PET-MAD": {"cyclo[CCCHCCH]*": 2}, "formation_energy_eV": {"reaction": "5 CH4(g) → CHCCHCC* + 9 H2(g)", "rev-vdW-DF2": 5.15, "r²SCAN+rVV10": 5.71, "optB88-vdW": 5.38, "RPBE": 6.92, "range": "1.77 eV, 31% of their mean size (0.56 eV without RPBE)", "signs": "agree"}, "in_rev-vdW-DF2": {"bonded": "C to 3 Ru (×2); C to 1 Ru; C to 2 Ru (×2)", "bonds_to_the_slab_Å": {"C1–Ru(s)": [2.04, 2.06, 2.15], "C2–Ru(s)": [2.04, 2.43, 2.49], "C3–Ru(s)": [2.29], "C5–Ru(s)": [2.06, 2.22], "C6–Ru(s)": [2.08, 2.22]}, "own_bonds_Å": {"C1–C2": 1.38, "C2–C3": 1.43, "C3–H4": 1.09, "C3–C5": 1.42, "C5–C6": 1.39, "C6–H7": 1.09}, "bader_charge_e": -1.15, "bader_charges_e": {"C1": -0.42, "C2": -0.32, "C3": 0.01, "H4": 0.08, "C5": -0.3, "C6": -0.3, "H7": 0.09}, "work_function_eV": {"clean": 5.3, "with_it": 4.8}, "d_band_centre_of_the_bonded_atoms_when_clean_eV": -1.46, "largest_move_of_a_slab_atom_Å": 0.13, "wavenumbers_cm-1": "182 211 270 291 371 373 416 430 486 525 569 710 793 891 942 985 1218 1467 1495 3034 3041", "poses_and_their_eV_above_it_on_the_structures_mesh": [["C to 3 Ru (×2); C to 1 Ru; C to 2 Ru (×2)", 0.0], ["C to 3 Ru (×2); C to 1 Ru; C to 2 Ru (×2)", 0.19], ["C to 3 Ru; C to 2 Ru (×3); C to 1 Ru", 0.44], ["C to 3 Ru (×3); C to 1 Ru", 0.68]], "structure_Å": "C1 0.00 0.00 1.35; C2 -0.88 1.01 1.66; C3 -1.94 1.76 2.26; H4 -2.52 1.38 3.10; C5 -2.16 3.04 1.68; C6 -2.78 4.28 1.70; H7 -2.81 4.97 2.55; Ru(s) -1.37 -0.82 0.05; Ru(s) 1.44 -0.76 0.12; Ru(s) 0.11 1.66 -0.01; Ru(s) -2.65 1.57 0.09; Ru(s) -1.27 4.01 0.10; Ru(s) -4.02 3.95 0.07"}, "run_times": ["a search for a fragment's poses with the learned potential PET-MAD (71 atoms): 398 s on 16 vCPUs (AMD EPYC).", "relaxations with a learned potential, and not DFT (71 atoms): 6 s on one shared H100.", "rev-vdW-DF2 relaxation of a slab, 5 runs (64 to 71 atoms): 29 to 83 s each on 16 vCPUs (AMD EPYC).", "rev-vdW-DF2 single point on a slab, with a search for lower electronic states, 3 runs (64 to 71 atoms): 16 to 310 s each on 16 vCPUs (AMD EPYC).", "r²SCAN+rVV10 single point on a slab, with a search for lower electronic states, 2 runs (64 to 71 atoms): 130 to 216 s each on 16 vCPUs (AMD EPYC).", "optB88-vdW single point on a slab, with a search for lower electronic states, 2 runs (64 to 71 atoms): 32 to 53 s each on 16 vCPUs (AMD EPYC).", "RPBE single point on a slab, with a search for lower electronic states, 2 runs (64 to 71 atoms): 24 to 45 s each on 16 vCPUs (AMD EPYC).", "rev-vdW-DF2 force constants of an adsorbate by finite differences in the DFT code, 2 runs (71 atoms): 265 to 391 s each on 16 vCPUs (AMD EPYC)."]}